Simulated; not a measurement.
{"formula": "Cu3AsSe2S2", "space_group": "C2", "property": "surface energy and work function", "of": {"face": "(1 0 1)", "termination": "Cu3AsSe2S2, with Cu3AsSe2S2 at 1.92 Å beneath it as cut"}, "method": {"name": "r²SCAN on a slab", "program": "dft", "known_error": "In our r²SCAN tests, work functions were 0.2 eV too low on average and up to 0.7 (37 faces of 16 crystals), and five elements' mean surface energies within 21% of measurement; compounds' are untested."}, "notes": ["The surface stress is rough: in our test on one face of a metal, it went from 0.8 to 1.9 N/m with the mesh and the thickness.", "The cut breaks 4.9 Cu–S (2.25 to 2.28 Å), 2.4 As–Se (2.42 Å) and 2.4 Cu–Se (2.40 Å) bonds per nm², for the two new faces together.", "The slab is bare and stoichiometric. A learned potential (PET-OMat) chose its cut and starting positions, from which r²SCAN relaxed it. A reconstruction may have been missed, and no other thickness was tried.", "The remaining notes are on the crystal's structure and ground state.", "r²SCAN puts Cu's and Ag's filled d levels too high, so such a compound's gap is typically 0.6 to 1.1 eV too narrow, and can close."], "caution": "Some of these results are doubtful; see the notes after them.", "structure": {"cell": {"a": 12.012, "b": 5.402, "c": 5.421, "beta": 116.32}, "sites": [["Cu", "2a", 0, 0, 0], ["Cu", "4c", 0.2502, 0.4807, 0.2779], ["As", "2b", 0, 0.4658, 0.5], ["Se", "4c", 0.1302, 0.7299, 0.8806], ["S", "4c", 0.1252, 0.2283, 0.3742]], "relaxed_in": "r²SCAN", "starting_structure": "a calculated one from the Open Quantum Materials Database", "slab": {"atoms": 48, "thickness_A": 11.5, "surface_cell": {"a": 5.4, "b": 15.21, "gamma": 90.0}}}, "values": {"surface_energy_J_per_m2": 0.3, "work_function_eV": 5.43, "tensile_surface_stress_averaged_over_directions_N_per_m": 0.5, "outer_atoms_move_out_from_slab_middle_A": {"Cu": {"least": -0.62, "greatest": -0.5}, "Se": {"least": -0.06, "greatest": 0.26}, "S": 0.0, "As": 0.13}}, "ground_state": {"method": "r²SCAN", "program": "dft", "energy_above_hull_meV_per_atom": 24, "magnetic_order": "none"}, "notes_on_the_results": {"notes": ["The atoms of so soft a crystal can stay where the learned potential left them, with forces under the limit, so the outer atoms' moves are unsure."]}, "run_times": {"this_property": ["The learned potential PET-OMat, first guess at the structure, which DFT may not use (8 atoms): 12 s on 4 vCPUs (AMD EPYC).", "The learned potential PET-OMat, screening and relaxations of candidate slabs, 3 runs (at most 112 atoms): from 58 s (1 face) to 3.0 min (15 faces) on 16 vCPUs, summing to 5.0 min.", "r²SCAN relaxation in a fixed cell, 5 runs (cell with vacuum): from 74 s (24 atoms, 49 k-points, 5 steps) to 6.0 min (48 atoms, 24 k-points, 6 steps) on 16 vCPUs, summing to 13 min.", "r²SCAN single point, 9 runs: from 53 s (24 atoms, 100 k-points, cell with vacuum) to 3.3 min (16 atoms, 756 k-points) on 16 vCPUs, summing to 16 min.", "r²SCAN single point (8 atoms, 1,360 k-points): 5.7 min on 4 vCPUs (Intel Xeon Platinum 8175M).", "r²SCAN single point with band energies, 2 runs (48 atoms, cell with vacuum): 3.8 min (50 k-points, bands at 18 k-points) and 4.4 min (54 k-points, bands at 17 k-points) on 16 vCPUs (Intel Xeon).", "Together these used 12 vCPU-hours.", "These runs were for 5 cuts of its faces together."]}}